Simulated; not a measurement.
{"formula": "WMoS4", "space_group": "P-3m1", "property": "a calculation that gave no result", "of": {"calculation": "the study of a defect in HSE06", "settings": {"put": "Yb", "on": "W"}}, "method": {"name": "the study of a defect in HSE06, for the crystal as relaxed in r²SCAN+rVV10", "program": "VASP 6.6.1"}, "caution": "The crystal's structure or ground state is in some doubt; see the notes after the results.", "structure": {"cell": {"a": 3.172, "c": 24.925}, "sites": [["W", "2d", "1/3", "2/3", 0.1253], ["Mo", "2d", "1/3", "2/3", 0.6247], ["S", "2d", "1/3", "2/3", 0.3128], ["S", "2d", "1/3", "2/3", 0.4377], ["S", "2d", "1/3", "2/3", 0.8121], ["S", "2d", "1/3", "2/3", 0.9374]], "relaxed_in": "r²SCAN+rVV10", "starting_structure": "a calculated one from the Alexandria database"}, "ground_state": {"method": "r²SCAN+rVV10", "program": "our DFT code", "energy_above_hull_meV_per_atom": 0, "magnetic_order": "none"}, "notes_on_the_results": {"notes": ["Not enough of the hybrid's runs finished soundly to give an energy.", "The remaining notes are on the crystal's structure and ground state.", "The crystal's relaxation moved far from the starting structure.", "At its size, the gap in r²SCAN+rVV10 is typically 20 to 40% too narrow, by our tests, and can be under half the real one."]}, "run_times": {"this_calculation": ["Our DFT code, r²SCAN single point, 2 runs (12 atoms): 4 s (49 k-points) and 21 s (225 k-points) on 4 vCPUs.", "Our DFT code, r²SCAN single point with band energies (12 atoms, 144 k-points, bands at 122 k-points): 8 s on 16 vCPUs (AMD EPYC).", "Our DFT code, r²SCAN single point with band energies, 3 runs (12 atoms, 144 k-points): from 6 s (bands at 21 k-points) to 20 s (bands at 17 k-points) on 4 vCPUs, summing to 34 s.", "Our DFT code, HSE06 single point with band energies (12 atoms, 144 k-points, bands at 1 k-point): 1.9 min on 16 vCPUs (AMD EPYC).", "Our DFT code, HSE06 single point (12 atoms, 144 k-points): 61 s on 16 vCPUs (AMD EPYC).", "Our DFT code, r²SCAN DFPT Γ-point phonons, permittivity and Born charges with their ground state (12 atoms, 144 k-points, further k-points of its own for the field's response): 44 s on 16 vCPUs (AMD EPYC).", "pydefect, finite-size charge corrections, 6 runs: 2 to 4 s each on 4 vCPUs, summing to 18 s."]}}